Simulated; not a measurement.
{"formula": "MgZnTeSe", "space_group": "R3m", "property": "orbital make-up of the electronic states", "method": {"name": "r²SCAN+rVV10, with Löwdin's projections of the states", "program": "our DFT code", "known_error": "In our tests on 61 crystals, our DFT code and VASP agreed within 0.05 eV on a centre and 1 point on a share nine times in ten, but another choice of orbitals often changes a share by 10 to 60% of itself, and typically moves a centre by 0.1 eV, or by 0.3 for an early metal's d and 0.7 for a metal's p."}, "notes": ["Our DFT code projects the states on free atoms' orbitals, made orthogonal by Löwdin's method, and our own script averages over energy, so counts and shares are approximate.", "A shell's centre is the mean energy of the middle 80% of its filled states, over all its element's atoms, and its marks are the means around their 10% and 90% points. Its count includes its share of the bonds, so a formally empty shell has one too.", "In our tests against measurement (in arXiv:1505.05245 and arXiv:2007.11150), r²SCAN put the d states of Zn and Cd 1.6 to 3.2 eV too high.", "Energies are from the valence-band top, and states are counted down to −17 eV. A shell may have gaps between its marks, so its centre is a mean and needn't be a level. Weight in a distant band can pull a mark far out, and the centre too.", "The shares of the highest filled and the lowest empty state are means over any states that are degenerate with them. Those within 0.3 eV can differ, since a flatter band nearby can outweigh that state.", "These states are calculated without spin–orbit coupling, which would split Se 4p and Te 5p.", "The remaining notes are on the crystal's structure and ground state.", "The gap in r²SCAN+rVV10 is typically 20 to 30% too narrow, by our tests.", "With spin–orbit coupling a gap in r²SCAN+rVV10 is usually too narrow, so it needn't be nearer the real one than the gap without."], "caution": "Some of these results are doubtful; see the notes after them.", "structure": {"cell": {"a": 4.263, "c": 20.817}, "sites": [["Mg", "3a", 0, 0, 0], ["Zn", "3a", 0, 0, 0.4881], ["Te", "3a", 0, 0, 0.8654], ["Se", "3a", 0, 0, 0.37]], "relaxed_in": "r²SCAN+rVV10", "starting_structure": "a calculated one, made by putting other elements into a structure from the Materials Project or the Crystallography Open Database and relaxing it with the learned potential PET-OMat"}, "values": {"filled_shells": {"Zn 3d": {"electrons_per_atom": 10.0, "centre_eV": -6.62, "lower_mark_eV": -6.7, "upper_mark_eV": -6.4}, "Te 5s": {"electrons_per_atom": 1.9, "centre_eV": -10.83, "lower_mark_eV": -11.2, "upper_mark_eV": -8.2}, "Te 5p": {"electrons_per_atom": 5.1, "centre_eV": -2.1, "lower_mark_eV": -4.7, "upper_mark_eV": -0.7}, "Se 4p": {"electrons_per_atom": 5.4, "centre_eV": -2.61, "lower_mark_eV": -4.2, "upper_mark_eV": -1.3}}, "shares_within_0.3_eV_of_the_valence_band_top_percent": {"Te 5p": 87, "Se 4p": 5, "Zn 3d": 4, "the rest": 4}, "shares_within_0.3_eV_of_the_conduction_band_bottom_percent": {"Te 5s": 15, "Te 5p": 4, "Se 4p": 2, "the rest": 80}, "shares_of_the_highest_filled_state_percent": {"Te 5p": 88, "Se 4p": 5, "Zn 3d": 4, "the rest": 3}, "shares_of_the_lowest_empty_state_percent": {"Te 5s": 17, "the rest": 82}}, "ground_state": {"method": "r²SCAN+rVV10", "program": "our DFT code", "energy_above_hull_meV_per_atom": 38, "magnetic_order": "none"}, "notes_on_the_results": {"notes": ["The rest of the states lies in shells that aren't named, such as most elements' outer s, or in no orbital, as between the atoms. At the conduction-band bottom it is so large that the named shells are a poor description. Most metals' empty p shells aren't projected on, so their neighbours' counts and shares take in part of that weight."]}, "run_times": {"this_property": ["Our DFT code, r²SCAN+rVV10 single point with density of states (4 atoms, 7×7×7 k-mesh, 15×15×15 k-mesh for the density of states): 13 s on 16 vCPUs (AMD EPYC)."]}}